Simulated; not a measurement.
{"formula": "Ca2AgGa3", "space_group": "Fmmm", "property": "Bader charges", "method": {"name": "r²SCAN, with Bader's analysis of the density", "program": "our DFT code", "known_error": "In our tests on over 100 crystals, our DFT code's and VASP's mean charges of an element differed by 0.01 e in the median, and by about 0.3 e at most, in perchlorates, where our DFT code's match a calculation with all the electrons."}, "notes": ["A Bader charge is not an oxidation state: in a salt it's usually smaller, and in an alloy it also counts how the atoms share the space.", "Our own script averages the atoms' charges, and gives any maximum of the density on a bond between two like atoms of a non-metal or metalloid to those atoms.", "Electrons between the atoms, as in an electride, count as an atom's unless the density has a maximum there."], "caution": "The crystal's structure or ground state is in some doubt; see the notes after the results.", "structure": {"cell": {"a": 7.422, "b": 9.029, "c": 15.663}, "sites": [["Ca", "8f", 0.25, 0.25, 0.25], ["Ca", "8g", 0.2438, 0, 0], ["Ag", "8i", 0, 0, 0.1676], ["Ga", "8i", 0, 0, 0.336], ["Ga", "16m", 0, 0.2462, 0.4175]], "relaxed_in": "r²SCAN", "starting_structure": "a calculated one from the Alexandria database"}, "values": {"mean_charges_e": {"Ca": 1.38, "Ag": -0.86, "Ga": -0.63}, "mean_basin_volumes_Å3": {"Ca": 14.2, "Ag": 27.0, "Ga": 25.3}}, "ground_state": {"method": "r²SCAN", "program": "our DFT code", "energy_above_hull_meV_per_atom": 29, "magnetic_order": "none"}, "notes_on_the_results": {"notes": ["The remaining notes are on the crystal's structure and ground state.", "Another structure of this formula, one from Alexandria in space group Cm, lies 19 meV per atom below the crystal."]}, "run_times": {"this_property": ["Our DFT code, r²SCAN single point with Bader charges (12 atoms, 400 k-points): 18 s on 16 vCPUs (Intel Xeon)."]}}